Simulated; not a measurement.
{"formula": "Na3Mn2NpS6", "space_group": "C2/m", "property": "band gap", "method": {"name": "HSE06, without phonons or spin–orbit coupling", "program": "dft"}, "notes": ["HSE06 exaggerates a metal's splitting of the spins, and can make a half-metal of one that really has no such gap, or no moments.", "The calculation keeps the crystal's symmetry, so it could miss a gap that needs orbitals or charges to order, or atoms to pair.", "The remaining notes are on the crystal's structure and ground state.", "A partly filled 5f shell has several states in r²SCAN, and a calculation can end in one that is up to 0.1 eV per atom above the lowest, with another gap and another ranking of the magnetic orders.", "The ground state's moments on neptunium are the spins alone, without the orbital moments that spin–orbit coupling brings. The real moments on neptunium, and their order, may be quite different, or they may vanish.", "Without a U, r²SCAN can turn an insulating sulfide or selenide with moments into a metal, as r²SCAN did GaV₄S₈ in our tests, though most such metals had no gap in HSE06 either.", "r²SCAN can give a metal moments that are too large, or that the real one lacks, and can choose the wrong order."], "caution": "Some of these results are doubtful; see the notes after them.", "structure": {"cell": {"a": 6.469, "b": 11.421, "c": 6.955, "beta": 107.77}, "sites": [["Na", "2a", 0, 0, 0], ["Na", "4g", 0, 0.3336, 0], ["Mn", "4h", 0, 0.165, 0.5], ["Np", "2d", 0, 0.5, 0.5], ["S", "4i", 0.2298, 0, 0.7221], ["S", "8j", 0.2525, 0.3276, 0.7144]], "relaxed_in": "r²SCAN", "starting_structure": "a calculated one from the Alexandria database"}, "values": {"band_gap_eV": 0.0, "gap_of_one_spin_eV": 3.58}, "ground_state": {"method": "r²SCAN", "program": "dft", "energy_above_hull_meV_per_atom": 28, "band_gap_eV": 0.0, "band_gap_with_spin_orbit_eV": 0.0, "magnetic_order": "ferromagnetic", "kind_of_order_is_decided_in_this_method": false}, "notes_on_the_results": {"notes": ["It is a half-metal in HSE06: the minority spin has a gap of 3.58 eV, with the Fermi level about 1.2 eV above the gap's lower edge.", "In r²SCAN it is a half-metal too.", "The remaining notes are on the crystal's structure and ground state.", "The magnetic order is undecided, since the runs disagree on how the lowest states rank.", "The magnetic order is in doubt, since the runs that ranked the orders may have filled the orbitals differently.", "The ground state's Fermi level lies about 0.3 eV below a gap of about 0.8 eV, with 1 hole between them for every 12 atoms. r²SCAN puts the filled 5f levels of neptunium too high and the empty ones too low, which can close a gap, and then makes its magnetic order unreliable."], "on_the_method": {"known_error": "In our tests HSE06 and r²SCAN disagreed on which magnets are half-metals, as on Co₂MnSi and Co₂FeSi, and we have no test of one spin's gap against measurement."}}, "run_times": {"this_property": ["HSE06 single point with band energies (12 atoms, 80 k-points, bands at 10 k-points, spin-polarised): 23 min on 16 vCPUs (Intel Xeon).", "HSE06 single point with band energies (12 atoms, 80 k-points, bands at 10 k-points, spin-polarised): 7.5 min on 32 vCPUs (AMD EPYC).", "PBEsol+U single point, 4 runs (12 atoms, 18 k-points, spin-polarised): 10 to 81 s each on 4 vCPUs, summing to 2.4 min.", "PBEsol+U search for the lowest filling of the orbitals (12 atoms, 18 k-points, spin-polarised, light settings): 6.0 min on 4 vCPUs (Intel Xeon).", "Together these used 11 vCPU-hours."]}}